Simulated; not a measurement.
{"formula": "BaMg2In3", "space_group": "P6_3/mmc", "property": "Bader charges", "method": {"name": "r²SCAN, with Bader's analysis of the density", "program": "our DFT code", "known_error": "In our tests on over 100 crystals, our DFT code's and VASP's mean charges of an element differed by 0.01 e in the median, and by about 0.3 e at most, in perchlorates, where our DFT code's match a calculation with all the electrons."}, "notes": ["Sites are numbered by element in the order of the structure's list, and are given only where an element's atoms differ by 0.05 e or more.", "A Bader charge is not an oxidation state: in a salt it's usually smaller, and in an alloy it also counts how the atoms share the space.", "Our own script averages the atoms' charges, and gives any maximum of the density on a bond between two like atoms of a non-metal or metalloid to those atoms.", "Electrons between the atoms, as in an electride, count as an atom's unless the density has a maximum there."], "values": {"mean_charges_e": {"Ba": 1.19, "Mg": 1.29, "In": -1.26}, "charges_of_unlike_sites_e": {"In1": -1.0, "In2": -1.38}, "mean_basin_volumes_Å3": {"Ba": 31.4, "Mg": 10.8, "In": 40.8}}, "structure": {"cell": {"a": 4.981, "c": 16.317}, "sites": [["Ba", "2b", 0, 0, 0.25], ["Mg", "4f", "1/3", "2/3", 0.0735], ["In", "2a", 0, 0, 0], ["In", "4f", "1/3", "2/3", 0.6196]], "relaxed_in": "r²SCAN", "starting_structure": "a calculated one from the Alexandria database"}, "ground_state": {"method": "r²SCAN", "program": "our DFT code", "energy_above_hull_meV_per_atom": 120, "magnetic_order": "none"}, "run_times": {"this_property": ["Our DFT code, r²SCAN single point with Bader charges (12 atoms, 300 k-points): 47 s on 4 vCPUs (Intel Xeon)."]}}